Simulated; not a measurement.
{"formula": "RbVF4·2H2O", "space_group": "C2/c", "property": "refractive index and optical absorption", "method": {"name": "r²SCAN+U by independent particles, moved to HSE06's gap, without excitons, local fields, phonons or spin–orbit coupling", "program": "dft", "known_error": "We have no test on magnets, and in our tests on 54 other crystals with direct gaps over 1.2 eV, it missed the refractive index measured below the gap by 3% on average."}, "notes": ["In a magnet one shift for all transitions is crude, and those within an ion's own shell, which colour many such crystals, are missing.", "The onsets share the error of HSE06's gap. In our tests on seven magnetic oxides of Ti or V, HSE06's gap was 0.9 to 2.2 eV wider than the measured one.", "Coordinates of k are in the reciprocal axes of the conventional cell.", "The remaining notes are on the crystal's structure and ground state.", "In our tests on five chlorides and bromides, the gap in r²SCAN with a U was up to 1.5 eV too narrow. We have tested no fluoride, whose gap may be several eV too narrow.", "r²SCAN+U can choose the wrong magnetic order, or give one to a crystal that really has none."], "caution": "Some of these results are doubtful; see the notes after them.", "values": {"refractive_index_at_long_wavelengths": 1.46, "electronic_permittivity": 2.13, "refractive_index_at_589_nm": 1.47, "refractive_index_at_589_nm_by_polarisation": {"perpendicular to the ab plane": 1.45, "along b": 1.47, "along a": 1.49}, "birefringence_at_long_wavelengths": 0.04, "birefringence_at_589_nm": 0.042, "abbe_number": 75, "onset_of_direct_absorption_at_1_per_μm_eV": 6.94, "onset_above_band_gap_eV": 3.2, "onset_of_direct_absorption_at_10_per_μm_eV": 7.47, "direct_absorption_at_589_nm_per_μm": 0, "efficiency_of_an_ideal_solar_cell_0.5_μm_thick_by_direct_absorption_percent": 0.1}, "structure": {"cell": {"a": 11.961, "b": 6.289, "c": 9.123, "beta": 124.83}, "sites": [["Rb", "4e", 0, 0.2208, 0.25], ["V", "4c", 0.25, 0.25, 0], ["O", "8f", 0.1291, 0.3667, 0.7402], ["H", "8f", 0.0483, 0.2819, 0.6523], ["H", "8f", 0.177, 0.4063, 0.6846], ["F", "8f", 0.0905, 0.1613, 0.9846], ["F", "8f", 0.2388, 0.4733, 0.5787]], "relaxed_in": "r²SCAN+U (U = 1 eV on V)", "starting_structure": "a measured one from the Crystallography Open Database"}, "ground_state": {"method": "r²SCAN+U", "program": "dft", "energy_above_hull_meV_per_atom": 0, "magnetic_order": "ferromagnetic", "kind_of_order_is_decided_in_this_method": false}, "notes_on_the_results": {"notes": ["Every transition is moved up by 1.75 eV, which makes the least direct gap 3.73 eV, as in HSE06. That is also its band gap.", "The transition across r²SCAN+U's least direct gap, at the zone-boundary point k = (0.5, 0.5, −0.5), is forbidden or nearly so: its Kane energy 2|p|²/m is under 0.01 eV. No transition at that point up to 3.0 eV higher has a mean Kane energy of 1 eV.", "Direct absorption that is under 1 per μm, but can still matter in a thick piece, begins at the least direct gap of 3.73 eV.", "Some polarisation reaches 1 per μm at 3.90 eV, but from 3.94 to 5.69 eV none does, and only at 6.96 eV do they all. The first polarisation lies at 10° from c and the last at 21° from a, 24° apart. In between, the strongest absorption falls back to 0.00 per μm, at 4.22 eV.", "Up to 11 eV, the mean ε₂, smoothed, has peaks of 1.1 at 7.6 eV, 0.96 at 8.9 eV, 1.8 at 9.6 eV and 2.1 at 10.3 eV.", "A weaker band lies below the main absorption, and the onset at 1 per μm may be either's.", "The remaining notes are on the crystal's structure and ground state.", "The magnetic order is undecided, since the lowest states are too close to rank with confidence."]}, "run_times": {"this_property": ["HSE06 single point with band energies (24 atoms, 30 k-points, bands at 5 k-points, spin-polarised): 63 s on 16 vCPUs (AMD EPYC).", "r²SCAN+U single point with independent-particle optics, 2 runs (24 atoms, 144 k-points, spin-polarised): 51 s (1 k-point for the optics, 43 empty bands) and 11 min (75 empty bands) on 16 vCPUs (AMD EPYC).", "Together these used 3.4 vCPU-hours."]}}